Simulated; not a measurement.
{"formula": "PbMn5Cl12", "space_group": "C2/m", "property": "Bader charges", "method": {"name": "r²SCAN+U+rVV10 (U = 1.7 eV on Mn), with Bader's analysis of the density", "program": "our DFT code", "known_error": "In our tests on over 100 crystals, our DFT code's and VASP's mean charges of an element differed by 0.01 e in the median, and by about 0.3 e at most, in perchlorates, where our DFT code's match a calculation with all the electrons."}, "notes": ["A Bader charge is not an oxidation state: in a salt it's usually smaller, and in an alloy it also counts how the atoms share the space.", "Our own script averages the atoms' charges, and gives any maximum of the density on a bond between two like atoms of a non-metal or metalloid to those atoms.", "The values leave out spin–orbit coupling.", "The remaining notes are on the crystal's structure and ground state.", "In our tests on five chlorides and bromides, the gap in r²SCAN with a U was up to 1.5 eV too narrow.", "With spin–orbit coupling a gap in r²SCAN+U+rVV10 is usually too narrow, so it needn't be nearer the real one than the gap without.", "r²SCAN+U+rVV10 can choose the wrong magnetic order, or give one to a crystal that really has none."], "caution": "The crystal's structure or ground state is in some doubt; see the notes after the results.", "values": {"mean_charges_e": {"Pb": 1.31, "Mn": 1.45, "Cl": -0.71}, "mean_basin_volumes_Å3": {"Pb": 22.9, "Mn": 11.5, "Cl": 29.3}}, "structure": {"cell": {"a": 6.564, "b": 11.368, "c": 11.807, "beta": 100.68}, "sites": [["Pb", "2a", 0, 0, 0], ["Mn", "2d", 0, 0.5, 0.5], ["Mn", "4g", 0, 0.3333, 0], ["Mn", "4h", 0, 0.1664, 0.5], ["Cl", "4i", 0.1263, 0, 0.3821], ["Cl", "4i", 0.33, 0, 0.8729], ["Cl", "8j", 0.1288, 0.3338, 0.3849], ["Cl", "8j", 0.2286, 0.1862, 0.1271]], "relaxed_in": "r²SCAN+U+rVV10 (U = 1.7 eV on Mn)", "starting_structure": "a calculated one from the Alexandria database"}, "ground_state": {"method": "r²SCAN+U+rVV10", "program": "our DFT code", "energy_above_hull_meV_per_atom": 31, "magnetic_order": "ferrimagnetic", "kind_of_order_is_decided_in_this_method": false}, "notes_on_the_results": {"notes": ["The remaining notes are on the crystal's structure and ground state.", "The magnetic order is undecided, since the lowest states are too close to rank with confidence."]}, "run_times": {"this_property": ["Our DFT code, r²SCAN+U+rVV10 single point with Bader charges (18 atoms, 96 k-points, spin-polarised): 57 s on 16 vCPUs (Intel Xeon)."]}}